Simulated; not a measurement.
{"series": "Capture at the (0/-1) level of defects on a site of O in zircon, ZrSiO₄", "what_changes": "the atom that is put in", "about": "These values are gathered from the members' own records, and the series may have further members that aren't given here. A pair of members is compared in the methods that have both. The methods disagree on it if two put it in opposite orders, each by more than any stated margin, and it's otherwise too close to tell if one is within that margin. Signs are counted likewise. A percentage is null where the mean size is within the margin. Agreement between methods doesn't show that they're right.", "quantities": [{"quantity": "the level above the valence band, in eV", "methods_and_checks": ["DFT, in supercells of 120 to 224 sites, with the screened hybrid HSE06, r²SCAN with 1/ε∞ of exact exchange (DD-r²SCAN), the middle-range hybrid HISS and plain r²SCAN. Each has its own band edges and its own curves, along the line between the two charges' minima. A small v is a vacancy. HSE06's levels passed their lab check, missing 55 measured ones, mostly in Si, Ge and GaN, by 0.13 eV on average (10% of the gap), while HISS's and r²SCAN's failed it. HSE06's differences within a host missed by 0.14 eV, nearly their own mean size, its only three in oxides were about 0.4 eV too shallow, and no gate oxide or silicon nitride was checked."], "members": [{"member": "v_O", "HSE06": 5.89, "DD-r²SCAN": 6.53, "HISS": 6.51, "r²SCAN": 5.04}, {"member": "N_O", "HSE06": 2.48, "DD-r²SCAN": 3.27, "HISS": 3.24, "r²SCAN": 1.69}], "agreement": {"margin": 0.03, "all methods": {"on_each_member's_sign": {"agree": 2, "disagree": 0}, "on_each_pair's_order": {"agree": 1, "disagree": 0}}, "DD-r²SCAN against HSE06": {"on_each_member's_sign": {"agree": 2, "disagree": 0}, "on_each_pair's_order": {"agree": 1, "disagree": 0}, "mean_difference": 0.715, "mean_absolute_difference_as_percent_of_the_mean_size": 17.1, "mean_absolute_difference_in_changes_between_members_as_percent_of_their_mean_size": 4.4}, "HISS against HSE06": {"on_each_member's_sign": {"agree": 2, "disagree": 0}, "on_each_pair's_order": {"agree": 1, "disagree": 0}, "mean_difference": 0.69, "mean_absolute_difference_as_percent_of_the_mean_size": 16.5, "mean_absolute_difference_in_changes_between_members_as_percent_of_their_mean_size": 4.1}, "r²SCAN against HSE06": {"on_each_member's_sign": {"agree": 2, "disagree": 0}, "on_each_pair's_order": {"agree": 1, "disagree": 0}, "mean_difference": -0.82, "mean_absolute_difference_as_percent_of_the_mean_size": 19.6, "mean_absolute_difference_in_changes_between_members_as_percent_of_their_mean_size": 1.8}}}, {"quantity": "the mean of the two charges' relaxation energies, in eV", "methods_and_checks": ["DFT, in supercells of 120 to 224 sites, with the screened hybrid HSE06, r²SCAN with 1/ε∞ of exact exchange (DD-r²SCAN), the middle-range hybrid HISS and plain r²SCAN. Each has its own band edges and its own curves, along the line between the two charges' minima. A small v is a vacancy. These missed their lab check: 20 in HSE06, mostly in GaN, were too large by 0.17 eV on average (53% of their mean), as an offset and not a factor, though changes within a host were good to 28%."], "members": [{"member": "v_O", "note": "HSE06's and r²SCAN's rest on an extended curve.", "HSE06": 0.8, "DD-r²SCAN": 0.88, "HISS": 0.9, "r²SCAN": 0.66}, {"member": "N_O", "HSE06": 1.24, "DD-r²SCAN": 1.31, "HISS": 1.35, "r²SCAN": 1.13}], "agreement": {"margin": 0.03, "all methods": {"on_each_member's_sign": {"agree": 2, "disagree": 0}, "on_each_pair's_order": {"agree": 1, "disagree": 0}}, "DD-r²SCAN against HSE06": {"on_each_member's_sign": {"agree": 2, "disagree": 0}, "on_each_pair's_order": {"agree": 1, "disagree": 0}, "mean_difference": 0.075, "mean_absolute_difference_as_percent_of_the_mean_size": 7.4, "mean_absolute_difference_in_changes_between_members_as_percent_of_their_mean_size": 2.3}, "HISS against HSE06": {"on_each_member's_sign": {"agree": 2, "disagree": 0}, "on_each_pair's_order": {"agree": 1, "disagree": 0}, "mean_difference": 0.105, "mean_absolute_difference_as_percent_of_the_mean_size": 10.3, "mean_absolute_difference_in_changes_between_members_as_percent_of_their_mean_size": 2.3}, "r²SCAN against HSE06": {"on_each_member's_sign": {"agree": 2, "disagree": 0}, "on_each_pair's_order": {"agree": 1, "disagree": 0}, "mean_difference": -0.125, "mean_absolute_difference_as_percent_of_the_mean_size": 12.3, "mean_absolute_difference_in_changes_between_members_as_percent_of_their_mean_size": 6.8}}}, {"quantity": "the classical barrier to capturing an electron, in eV, where the level is in the gap and the curves give one under 2.5", "methods_and_checks": ["DFT, in supercells of 120 to 224 sites, with the screened hybrid HSE06, r²SCAN with 1/ε∞ of exact exchange (DD-r²SCAN), the middle-range hybrid HISS and plain r²SCAN. Each has its own band edges and its own curves, along the line between the two charges' minima. A small v is a vacancy. These missed their lab check: half of 16 in HSE06 were 0.12 to 2.3 eV where the measured activation energy is under 0.09, so a high one doesn't show that the real capture is slow."], "members": [{"member": "v_O", "note": "HSE06's, DD-r²SCAN's and r²SCAN's rest on an extended curve.", "HSE06": 0.01, "DD-r²SCAN": 0.03, "HISS": 0.0, "r²SCAN": 0.07}, {"member": "N_O"}]}]}